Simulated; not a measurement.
{"formula": "HgCr2S4", "space_group": "Fd-3m", "property": "a magnetic insulator's quasiparticle gap, and each spin's band edges", "method": {"name": "spin-polarised G₀W₀, starting from the crystal as relaxed in r²SCAN", "program": "VASP 6.6.1; our DFT code", "settings": {"start": "r²SCAN+U"}, "as_run": ["The shifts are those of like states in self-consistent r²SCAN+U, at the edges' k-points and others near them in energy. That run has a U of 4 eV, starts from the collinear filling of the d orbitals, and tries no other."], "by_quantity": ["band gap, least direct gap: G₀W₀ from r²SCAN+U", "band gap: G₀W₀ from r²SCAN+U with spin–orbit coupling"], "spin_orbit_shift_from": {"band gap": "r²SCAN+U"}, "in_general": "One step of many-body perturbation theory corrects each spin's band edges, in the ground state's magnetic order. Multiplets and phonons are left out, as is spin–orbit coupling unless named. Against 15 magnets' measured, mostly optical gaps, G₀W₀ from r²SCAN missed by 0.35 eV on average. From HSE06 it was near for Mn²⁺, and otherwise 0.8–1.8 eV too wide. In one more, nearly gapless in r²SCAN, both were far too narrow. VASP calculates every self-energy. Our own scripts extrapolate its results in mesh and basis, carry the basis's effect from state to state by a fit, interpolate between k-points, and add spin–orbit shifts from r²SCAN+U, or else PBEsol+U.", "caveats": ["In tests on several magnets, a second GW code with other pseudopotentials gave gaps up to 0.6 eV wider or narrower, which the stated numerical error doesn't cover."]}, "structure": {"origin_choice": 2, "cell": {"a": 10.295}, "sites": [["Hg", "8a", 0.125, 0.125, 0.125], ["Cr", "16d", 0.5, 0.5, 0.5], ["S", "32e", 0.2658, 0.2658, 0.2658]], "relaxed_in": "r²SCAN", "starting_structure": "a calculated one from the Materials Project"}, "values": {"band_gap_by_G₀W₀_from_r²SCAN+U_in_eV": 1.31, "least_direct_gap_within_one_spin_by_G₀W₀_from_r²SCAN+U_in_eV": 1.43, "splitting_of_the_conduction_edge_between_the_spins_by_G₀W₀_from_r²SCAN+U_in_eV": 0.93, "splitting_of_the_valence_edge_between_the_spins_by_G₀W₀_from_r²SCAN+U_in_eV": 0.12, "edges_in_opposite_spins_by_G₀W₀_from_r²SCAN+U": true, "band_gap_of_the_r²SCAN+U_run_from_which_G₀W₀_starts_in_eV": 0.66, "margin_from_the_conduction_edge_up_to_the_lowest_empty_d_level_by_G₀W₀_from_r²SCAN+U_in_eV": 0.92, "band_gap_by_G₀W₀_from_r²SCAN+U_with_spin–orbit_coupling_in_eV": 1.27, "splitting_of_the_conduction_edge_between_the_spins_by_G₀W₀_from_r²SCAN+U_with_spin–orbit_coupling_in_eV": 0.93, "margin_from_the_conduction_edge_up_to_the_lowest_empty_d_level_by_G₀W₀_from_r²SCAN+U_with_spin–orbit_coupling_in_eV": 0.92}, "notes_on_the_results": {"notes": ["G₀W₀ from r²SCAN+U, by VASP, on its structure and magnetic order from r²SCAN, with the screening's full dependence on frequency and without spin–orbit coupling or phonons. The start has a U of 3.5 eV on Cr, on which the result depends. G₀W₀'s self-energy takes that term's place.", "Band gap by G₀W₀: 1.31 eV, from the top of the valence bands at Γ in the majority spin to the bottom of the conduction bands at Γ in the other. The least direct gap within one spin is 1.43 eV, at Γ.", "The valence top of the majority spin lies 0.12 eV above the other spin's, and the conduction bottom of the minority spin lies 0.93 eV below the other spin's. In r²SCAN the two bottoms lie 0.95 eV apart, and in r²SCAN+U they lie 0.90 eV apart.", "By their charge within the atoms' spheres, the states at the top are 56% S p, and those at the bottom 24% Hg s and 17% Cr d. Those at the other spin's bottom are 60% Cr d. At the k-points that were calculated, the lowest empty level with 35% or more of its charge in d orbitals lies 0.92 eV above the bottom. It has 62% in them, with most on Cr. In r²SCAN+U that margin is 0.90 eV. In these runs r²SCAN+U's own gap is 0.66 eV. The electrons' permittivity ε∞, in the RPA on r²SCAN+U's orbitals, is 8.3 on the finest mesh, and 8.7 on the one before. The quasiparticles' weights Z are 0.76 at the top and 0.78 at the bottom.", "Convergence: meshes of 4, 32 and 64 k-points, with the screening and the empty bands cut off at 100 eV, put the two edge states 1.18 eV apart. Extrapolating the mesh changes that by 0.00 eV, and extrapolating the basis by +0.13 eV. These steps are numerical, and only their sum is G₀W₀'s gap. The basis's effect was found on a coarse mesh, with cutoffs of up to 320 eV, and carried to these states by a fit on their orbitals. The gap's numerical error is about ±0.06 eV, mostly from the basis. The error of the conduction bottoms' distance is about ±0.07 eV.", "With spin–orbit coupling and the spins along c, the gap is 1.27 eV, the two spins' conduction bottoms lie 0.93 eV apart and the lowest empty d level lies 0.92 eV above the bottom. The shifts are those of like states in self-consistent r²SCAN+U, at the edges' k-points and others near them in energy. That run has a U of 4 eV, starts from the collinear filling of the d orbitals, and tries no other."], "on_the_method": {"caveats": ["The gap's numerical error is about ±0.06 eV, mostly from the basis.", "The error of the conduction bottoms' distance is about ±0.07 eV."], "uncertainty_of_the_calculation": {"band gap": "0.06 eV"}}}, "run_times": {"this_calculation": ["Our DFT code, r²SCAN single point with band energies (14 atoms, 6×6×6 k-mesh, bands at 3 k-points, spin-polarised): 11 s on 4 vCPUs (AMD EPYC)."]}}